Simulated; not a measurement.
{"formula": "Mg3MnTe4", "space_group": "P-4m2", "property": "effective masses", "method": {"name": "r²SCAN+rVV10 without spin–orbit coupling or phonons, as the bare bands' conductivity masses, averaged over each edge's carriers at 300 K", "program": "The DFT code and BoltzTraP2 26.3.1", "known_error": "We have no test on magnets, whose masses depend strongly on the functional."}, "notes": ["A carrier's mass is the harmonic mean over directions.", "The distance to the next band is the least at one k-point, among the states within 0.1 eV of the edge.", "Spin–orbit coupling on its heavy atoms can change the masses markedly.", "The moments are held in their order, which a real crystal may have lost at 300 K. Another order, even of nearly the same energy, can halve or double a heavy mass.", "The remaining notes are on the crystal's structure and ground state.", "Without a U, the gap in r²SCAN+rVV10 of a compound with moments on an open d shell can be several times too narrow.", "With spin–orbit coupling a gap in r²SCAN+rVV10 is usually too narrow, so it needn't be nearer the real one than the gap without.", "r²SCAN+rVV10 can choose the wrong magnetic order, or give one to a crystal that really has none."], "values": {"electron_mass_mₑ": 2.0, "electron_masses_by_direction_mₑ": {"in the ab plane": 1.4, "along c": 41}, "electron_density_of_states_mass_mₑ": 2.2, "effective_density_of_conduction_states_at_300_K_per_cm3": 8e+19, "distance_to_the_next_conduction_band_of_its_spin_eV": 0.1, "hole_mass_mₑ": 2.0, "hole_masses_by_direction_mₑ": {"in the ab plane": 2.1, "along c": 1.7}, "hole_density_of_states_mass_mₑ": 4.0, "effective_density_of_valence_states_at_300_K_per_cm3": 2e+20, "distance_to_the_next_valence_band_of_its_spin_eV": 0.0}, "structure": {"cell": {"a": 4.525, "c": 12.804}, "sites": [["Mg", "1a", 0, 0, 0], ["Mg", "2f", 0.5, 0.5, 0.2535], ["Mn", "1d", 0, 0, 0.5], ["Te", "2g", 0, 0.5, 0.1268], ["Te", "2g", 0, 0.5, 0.6194]], "relaxed_in": "r²SCAN+rVV10", "starting_structure": "a calculated one from the Materials Project"}, "ground_state": {"method": "r²SCAN+rVV10", "program": "dft", "energy_above_hull_meV_per_atom": 10, "magnetic_order": "antiferromagnetic"}, "notes_on_the_results": {"notes": ["The magnetic cell is twice as large as the crystal's primitive cell. That folds the bands, so the next band can be the same one, brought from another wavevector."]}, "run_times": {"this_property": ["r²SCAN+rVV10 single point with band energies, 6 runs (16 atoms, 64 k-points, spin-polarised): from 23 s (bands at 18 k-points) to 2.8 min (bands at 320 k-points) on 16 vCPUs, summing to 11 min.", "BoltzTraP2, band interpolation and Boltzmann transport (16 atoms, 22 bands, 442 irreducible k-points): 10 s on 4 vCPUs (AMD EPYC).", "Together these used 3.0 vCPU-hours."]}}